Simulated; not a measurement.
{"formula": "La3CdAlS7", "space_group": "P6_3", "property": "band gap under pressure", "method": {"name": "r²SCAN, from cells of slightly less and more volume with the shape and atoms relaxed, at 0 K", "program": "dft", "known_error": "In our tests of r²SCAN on nine mostly stiff crystals without moments, the gap's dE/d ln V was on average 1.0 eV from the measured one and its dE/dP 7 meV per GPa, though a soft crystal's error per GPa can be many times that."}, "notes": ["The remaining notes are on the crystal's structure and ground state.", "The gap in r²SCAN is typically 20 to 30% too narrow, by our tests."], "structure": {"cell": {"a": 10.26, "c": 6.2}, "sites": [["La", "6c", 0.1405, 0.3775, 0], ["Cd", "2a", 0, 0, 0.2839], ["Al", "2b", "1/3", "2/3", 0.4206], ["S", "2b", "1/3", "2/3", 0.7811], ["S", "6c", 0.095, 0.2481, 0.5484], ["S", "6c", 0.1037, 0.5825, 0.273]], "relaxed_in": "r²SCAN", "starting_structure": "a calculated one from the Materials Project"}, "values": {"gap_slope_with_pressure_meV_per_GPa": -51.5, "gap_slope_with_log_volume_eV": 2.9, "least_direct_gap_slope_with_log_volume_eV": 2.62, "hydrostatic_bulk_modulus_GPa": 56.4}, "ground_state": {"method": "r²SCAN", "program": "dft", "energy_above_hull_meV_per_atom": 10, "band_gap_eV": 2.76, "magnetic_order": "none"}, "notes_on_the_results": {"notes": ["With 2% less and more volume (steps of 0.02 in ln V), and the shape and atoms relaxed, the pressure changes by +1.20 and −1.06 GPa, which is a bulk modulus of 56.4 GPa. Each 1% of volume changes a by 0.21% and c by 0.57%.", "The r²SCAN gap changes by −59 meV when squeezed and by +57 meV when stretched, so dE/d ln V is 2.90 eV and dE/dP is −51.5 meV per GPa.", "The least direct gap changes by −53 meV when squeezed and by +51 meV when stretched, so its dE/d ln V is 2.62 eV and its dE/dP is −46.4 meV per GPa."]}, "run_times": {"this_property": ["r²SCAN relaxation in a fixed cell, 5 runs (24 atoms, 96 k-points): from 21 s (1 step) to 55 s (5 steps) on 16 vCPUs (AMD EPYC), summing to 3.3 min.", "r²SCAN single point with band energies, 3 runs (24 atoms, 36 k-points, bands at 34 k-points): 26 to 28 s each on 16 vCPUs (AMD EPYC), summing to 82 s.", "Together these used 75 vCPU-minutes."]}}